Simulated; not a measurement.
{"formula": "CsMnAmSe3", "space_group": "Cmcm", "property": "refractive index and optical absorption", "method": {"name": "r²SCAN+rVV10 by independent particles, moved to HSE06's gap, without excitons, local fields, phonons or spin–orbit coupling", "program": "dft", "known_error": "We have no test on magnets, and in our tests on 54 other crystals with direct gaps over 1.2 eV, it missed the refractive index measured below the gap by 3% on average."}, "notes": ["Spin–orbit coupling, which is left out, splits a partly filled f shell, and may change the gap and this spectrum markedly.", "HSE06 can hold up moments and open a false gap in a compound that is really a metal, as many with one d electron or a mixed valence are.", "The onsets share the error of HSE06's gap. We have no test on such magnets, and in our tests on four magnetic dioxides of actinides HSE06 missed the measured gap by 0.3 eV on average.", "The remaining notes are on the crystal's structure and ground state.", "Nearly all the compounds of Am from which the hull is built are copies of like elements' compounds, so a missing competing phase is likelier than usual.", "A partly filled 5f shell has several states in r²SCAN, and a calculation can end in one that is up to 0.1 eV per atom above the lowest, with another gap and another ranking of the magnetic orders. In our tests against measurement, r²SCAN bound trivalent americium too weakly, by about 0.8 eV for each Am atom, and tetravalent by 0.4. So it can make americium divalent where it really isn't.", "The ground state's moments on americium are the spins alone, without the orbital moments that spin–orbit coupling brings. In trivalent americium, the usual kind, the orbital moment cancels the spin, so americium may really have no moment.", "r²SCAN puts the filled 5f levels of americium too high and the empty ones too low, so the real gap may be much wider than r²SCAN's.", "r²SCAN+rVV10 can choose the wrong magnetic order, or give one to a crystal that really has none."], "caution": "Some of these results are doubtful; see the notes after them.", "values": {"refractive_index_at_long_wavelengths": 2.45, "electronic_permittivity": 6.05, "refractive_index_at_589_nm": 2.2, "refractive_index_at_589_nm_by_polarisation": {"along a": 2.55, "along b": 2.29, "along c": 1.78}, "birefringence_at_long_wavelengths": 0.588, "birefringence_at_589_nm": 0.827, "abbe_number": null, "onset_of_direct_absorption_at_1_per_μm_eV": 1.52, "onset_above_band_gap_eV": 0.04, "onset_of_direct_absorption_at_10_per_μm_eV": 1.55, "direct_absorption_at_589_nm_per_μm": 8.0, "efficiency_of_an_ideal_solar_cell_0.5_μm_thick_by_direct_absorption_percent": 30.8}, "structure": {"cell": {"a": 4.289, "b": 15.556, "c": 11.255}, "sites": [["Cs", "4c", 0, 0.2604, 0.25], ["Mn", "4c", 0, 0.5387, 0.25], ["Am", "4a", 0, 0, 0], ["Se", "4c", 0, 0.9471, 0.25], ["Se", "8f", 0, 0.3798, 0.5605]], "relaxed_in": "r²SCAN+rVV10", "starting_structure": "a guess, made by putting other elements into another crystal's structure, with its cell estimated from like compounds, by learned potentials and a fit to DFT's volumes"}, "ground_state": {"method": "r²SCAN+rVV10", "program": "dft", "energy_above_hull_meV_per_atom": 19, "magnetic_order": "antiferromagnetic", "kind_of_order_is_decided_in_this_method": false}, "notes_on_the_results": {"notes": ["Every transition is moved up by 1.21 eV, which makes the least direct gap 1.52 eV, as in HSE06. The band gap in HSE06 is 1.48 eV, and without phonons nothing is absorbed between the two.", "The transition across r²SCAN+rVV10's least direct gap is forbidden or nearly so: its Kane energy 2|p|²/m is under 0.01 eV. No transition at that point up to 3.0 eV higher has a mean Kane energy of 1 eV. But absorption is strong just above that gap, so the transition across the least direct gap doesn't describe the edge.", "Some polarisation reaches 1 per μm at 1.52 eV, and at 1.74 eV all of them do, a spread of 0.22 eV. By axis, it is first reached at 1.52 eV along a, 1.74 eV along b and 1.52 eV along c.", "Up to 9 eV, the mean ε₂, smoothed by 0.1 eV, has peaks of 4.6 at 1.6 eV, 3.5 at 3.3 eV, 4.9 at 5.6 eV and 6.0 at 8.2 eV.", "Light of 589 nm lies above the direct gap, so the index there is the real part of a complex one, which we haven't tested and which can change fast with the wavelength. The mean index rises by 0.0731 from 656 to 486 nm, for an Abbe number of 16.6, which doesn't count, since the crystal absorbs at or near those wavelengths.", "The mean indices, the absorption, its onsets and the efficiency are from n and k averaged over the three principal polarisations, whose permittivities are the eigenvalues of the complex tensor. The electronic permittivity is the mean of those eigenvalues in the static limit, and so needn't be the mean index squared. At 589 nm the three polarisations have indices of 1.78, 2.23 and 2.60, and coefficients 4πk/λ of 18, 1.1 and 5.0 per μm. The calculated state has less symmetry than the space group, so the principal polarisations aren't those that the space group singles out, and this spectrum is that of one domain. The onsets that are given for single polarisations are for linear ones, which needn't be these. Where the polarisations differ much, a real film or powder can be far from their mean, depending on its grains' size and orientation.", "Sunlight (AM1.5G) offers 29.7 mA/cm² above the band gap of 1.48 eV, of which a film 500 nm thick on a mirror, with no reflection at its front, absorbs 28.3. With only the radiative loss of a perfect absorber with that gap, a film's efficiency would be 30.8%. That is as uncertain as the absorption near the edge.", "The shift exceeds the gap that it corrects, so the strength of the absorption near the edge is uncertain. Where that absorption is strong, the index is uncertain too, even at long wavelengths. In a magnet one shift for all transitions is crude, and those within an ion's own shell, which colour many such crystals, are missing. Its magnetic order, with its orbitals, has less symmetry than the given structure, and so adds to any difference between polarisations. Domains, or warmth, would average that part out. With Am, spin–orbit coupling could lower the edge by anything from almost nothing to about 1.2 eV, and no value from this spectrum is corrected for that. If p, d or f levels of Am form a band edge, spin–orbit coupling mixes them, which can brighten a weak or forbidden transition, though not one that parity forbids, and can shrink the spread between polarisations. r²SCAN+rVV10 misplaces the f levels of Am, so the transitions from or to them are unreliable.", "The order of its spins splits polarisations that the given structure makes alike, so the spread of the onsets is unsure, and the birefringence may owe something to that order.", "The remaining notes are on the crystal's structure and ground state.", "In its magnetic order, a distortion strains the crystal by up to 0.3% and shifts atoms by up to 0.04 Å, which is averaged out in the structure that is given.", "The ground state's band edges weren't searched for again with spin–orbit coupling, so its gap with that may be too wide."]}, "run_times": {"this_property": ["HSE06 single point with band energies, 2 runs (24 atoms, 12 k-points, bands at 8 k-points, spin-polarised): 21 to 32 min each on 32 vCPUs (Intel Xeon).", "PBEsol+U single point, 2 runs (24 atoms, 4 k-points, spin-polarised): 56 s to 3.0 min each on 4 vCPUs (Intel Xeon).", "PBEsol+U search for the lowest filling of the orbitals (24 atoms, 4 k-points, spin-polarised, light settings): 8.5 min on 4 vCPUs (Intel Xeon).", "r²SCAN+rVV10 single point with independent-particle optics, 2 runs (24 atoms, 144 k-points, spin-polarised): 11 min (1 k-point for the optics, 100 empty bands) and 2.8 h (198 empty bands, k·p interpolation between the k-points) on 16 vCPUs (Intel Xeon).", "Together these used 77 vCPU-hours."]}}